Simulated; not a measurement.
{"formula": "Rb2Hg3Sn2S8", "space_group": "P2_1/c", "property": "orbital make-up of the electronic states", "method": {"name": "r²SCAN+rVV10, with Löwdin's projections of the states", "program": "our DFT code", "known_error": "In our tests on 61 crystals, our DFT code and VASP agreed within 0.05 eV on a centre and 1 point on a share nine times in ten, but another choice of orbitals often changes a share by 10 to 60% of itself, and typically moves a centre by 0.1 eV, or by 0.3 for an early metal's d and 0.7 for a metal's p."}, "notes": ["Our DFT code projects the states on free atoms' orbitals, made orthogonal by Löwdin's method, and our own script averages over energy, so counts and shares are approximate.", "A shell's centre is the mean energy of the middle 80% of its filled states, over all its element's atoms, and its marks are the means around their 10% and 90% points. Its count includes its share of the bonds, so a formally empty shell has one too.", "Energies are from the valence-band top, and states are counted down to −17 eV. A shell may have gaps between its marks, so its centre is a mean and needn't be a level. Weight in a distant band can pull a mark far out, and the centre too.", "The shares of the highest filled and the lowest empty state are means over any states that are degenerate with them. Those within 0.3 eV can differ, since a flatter band nearby can outweigh that state.", "These states are calculated without spin–orbit coupling, which would split Hg 5d, Rb 4p and Sn 5p.", "The remaining notes are on the crystal's structure and ground state.", "The gap in r²SCAN+rVV10 is typically 20 to 30% too narrow, by our tests."], "caution": "Some of these results are doubtful; see the notes after them.", "values": {"filled_shells": {"Rb 4p": {"electrons_per_atom": 6.0, "centre_eV": -9.66, "lower_mark_eV": -9.7, "upper_mark_eV": -9.6}, "Hg 5d": {"electrons_per_atom": 9.9, "centre_eV": -6.11, "lower_mark_eV": -6.8, "upper_mark_eV": -5.0}, "Sn 5s": {"electrons_per_atom": 1.2, "centre_eV": -8.11, "lower_mark_eV": -13.1, "upper_mark_eV": -5.1}, "Sn 5p": {"electrons_per_atom": 2.0, "centre_eV": null, "lower_mark_eV": null, "upper_mark_eV": -2.0}, "S 3p": {"electrons_per_atom": 4.8, "centre_eV": -1.75, "lower_mark_eV": -5.0, "upper_mark_eV": -0.3}}, "shares_within_0.3_eV_of_the_valence_band_top_percent": {"S 3p": 90, "Hg 5d": 5, "Sn 5p": 1, "the rest": 4}, "shares_within_0.3_eV_of_the_conduction_band_bottom_percent": {"S 3p": 36, "Sn 5s": 9, "Hg 5d": 4, "Sn 5p": 1, "the rest": 51}, "shares_of_the_highest_filled_state_percent": {"S 3p": 91, "Hg 5d": 6, "the rest": 3}, "shares_of_the_lowest_empty_state_percent": {"S 3p": 33, "Sn 5s": 9, "Hg 5d": 4, "Sn 5p": 1, "the rest": 53}}, "structure": {"cell": {"a": 10.151, "b": 6.551, "c": 13.314, "beta": 96.74}, "sites": [["Rb", "4e", 0.2296, 0.154, 0.3109], ["Hg", "2a", 0, 0, 0], ["Hg", "4e", 0.5008, 0.7111, 0.3897], ["Sn", "4e", 0.2791, 0.6883, 0.081], ["S", "4e", 0.0729, 0.7024, 0.6415], ["S", "4e", 0.2664, 0.6818, 0.4105], ["S", "4e", 0.27, 0.1787, 0.5743], ["S", "4e", 0.4645, 0.6747, 0.6812]], "relaxed_in": "r²SCAN+rVV10", "starting_structure": "a calculated one from the Materials Project"}, "ground_state": {"method": "r²SCAN+rVV10", "program": "our DFT code", "energy_above_hull_meV_per_atom": 8, "magnetic_order": "none"}, "notes_on_the_results": {"notes": ["Part of Sn 5p lies far down, among the s bands, which pull its lower mark down to −12.2 eV, and can pull its centre too, which comes out at −5.45 eV, so neither is given as a value.", "The highest energy at which Rb 4p holds most of the states is −9.58 eV, and the next band begins 2.05 eV above that.", "The rest of the states lies in shells that aren't named, such as most elements' outer s, or in no orbital, as between the atoms. At the conduction-band bottom it is so large that the named shells are a poor description. Most metals' empty p shells aren't projected on, so their neighbours' counts and shares take in part of that weight."]}, "run_times": {"this_property": ["Our DFT code, r²SCAN+rVV10 single point with density of states (30 atoms, 36 k-points, 270-point k-mesh for the density of states): 4.2 min on 16 vCPUs (AMD EPYC)."]}}